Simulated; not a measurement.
{"formula": "MoO3", "space_group": "Pnma", "property": "electronic permittivity and Born charges", "method": {"name": "HSE06 perturbation theory, with the ions held, on the structure from r²SCAN+rVV10", "program": "dft", "known_error": "In our tests of HSE06 on 19 crystals without moments, the electronic permittivity was typically 2% from the measured one, and at worst 35% too low."}, "notes": ["The indices and the reflectance, at normal incidence, hold well below the gap and above the vibrations, and the polarisability is by Clausius and Mossotti's relation. A single permittivity is a mean over directions, and the single index and the reflectance follow from the mean electronic permittivity. The principal indices are listed lowest first, and the birefringence is their spread.", "Tensors have x along a and y in the plane of a and b, and a Born tensor is that of the atom at its site's listed position, with a row for each direction of the field. An element's sites are numbered in the structure's order.", "The structure's stability wasn't tested in HSE06.", "The remaining notes are on the crystal's structure and ground state.", "A real form can lie above another if it is made at high pressure or temperature. DFT can also misrank two forms, as r²SCAN puts rutile above anatase, and hcp Co above bcc.", "The gap in r²SCAN+rVV10 is typically 20 to 30% too narrow, by our tests."], "caution": "The crystal's structure or ground state is in some doubt; see the notes after the results.", "values": {"electronic_permittivity": 4.67, "refractive_index": 2.16, "principal_refractive_indices": [1.995, 2.206, 2.269], "birefringence": 0.274, "reflectance_below_the_gap": 0.135, "electronic_polarisability_Å3_per_formula_unit": 6.49, "electronic_permittivity_tensor": [[3.98, 0, 0], [0, 5.15, 0], [0, 0, 4.87]], "born_charges_e": [{"site": "Mo", "mean": 6.35, "tensor": [[4.87, 0, -0.59], [0, 7.44, 0], [-0.29, 0, 6.76]]}, {"site": "O1", "mean": -2.25, "tensor": [[-0.73, 0, 0.52], [0, -1.11, 0], [0.32, 0, -4.92]]}, {"site": "O2", "mean": -1.21, "tensor": [[-2.39, 0, 0.33], [0, -0.59, 0], [0.41, 0, -0.66]]}, {"site": "O3", "mean": -2.89, "tensor": [[-1.75, 0, 0.22], [0, -5.74, 0], [0.37, 0, -1.18]]}]}, "measured": ["The measured refractive index is 1.99, for light polarised along a, at 900 nm, by spectroscopic ellipsometry (quoted by Debnath and Saha, RSC Advances, 2026). In this crystal's measurements the axes have been renamed where needed, so that a, b and c should be those of about 13.86, 3.70 and 3.96 Å. The papers and the calculated cell may name them otherwise.", "An index that is measured with visible or near-infrared light lies above its long-wavelength limit, and the more so the nearer the light is to the gap.", "Measured: electronic permittivity 5.7.", "Measured: electronic permittivity 5.31.", "Measured: refractive index 2.3."], "structure": {"cell": {"a": 13.766, "b": 3.677, "c": 3.907}, "sites": [["Mo", "4c", 0.105, 0.25, 0.0779], ["O", "4c", 0.0889, 0.25, 0.5205], ["O", "4c", 0.2256, 0.25, 0.0345], ["O", "4c", 0.4338, 0.25, 0.4999]], "relaxed_in": "r²SCAN+rVV10", "starting_structure": "a measured one from the Crystallography Open Database"}, "ground_state": {"method": "r²SCAN+rVV10", "program": "dft", "energy_above_hull_meV_per_atom": 24, "magnetic_order": "none"}, "notes_on_the_results": {"notes": ["Light that passes straight through the layers has indices of 2.206 and 2.269, which differ by 0.063.", "The remaining notes are on the crystal's structure and ground state.", "The crystal lies 24 meV per atom above another structure of this formula, in space group P2_1/c."]}, "run_times": {"this_property": ["HSE06 single point (16 atoms, 16 k-points): 13 s on 16 vCPUs (AMD EPYC).", "HSE06 DFPT permittivity and Born charges with their ground state, 2 runs (16 atoms): 6.5 min (50 k-points) and 9.2 min (16 k-points) on 16 vCPUs.", "Together these used 4.2 vCPU-hours."]}}